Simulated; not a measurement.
{"formula": "Tl3Ce2BiSe6", "space_group": "C2/m", "property": "altermagnetism and spin splitting", "method": {"name": "r²SCAN+rVV10", "program": "dft", "known_error": "Its classing of a given order agreed with a second analysis for all 137 antiferromagnets in our tests, so it is as sure as the calculated order and structure."}, "notes": ["These values belong to the calculated collinear order, which may well not be the real one, and another order would have others.", "The values leave out spin–orbit coupling.", "The remaining notes are on the crystal's structure and ground state.", "r²SCAN leaves the 4f electron of trivalent Ce at the Fermi level, which can make an insulator a metal. A partly filled 4f shell has several states in r²SCAN, and a calculation can end in one that is up to 0.1 eV per atom above the lowest.", "The ground state's two gaps alone don't show whether spin–orbit coupling has inverted the bands.", "Beside the open 4f shell of trivalent Ce, Eu or Yb, the gap in r²SCAN+rVV10 usually opens at the 4f levels, and was 4 to 8 times too narrow in our tests on five oxides.", "With spin–orbit coupling a gap in r²SCAN+rVV10 is usually too narrow, unless the bands are inverted, so it needn't be nearer the real one than the gap without.", "r²SCAN+rVV10 can choose the wrong magnetic order, or give one to a crystal that really has none."], "caution": "The crystal's structure or ground state is in some doubt; see the notes after the results.", "values": {"is_altermagnet": false, "largest_spin_moment_within_a_sphere_μB": 1.02}, "structure": {"cell": {"a": 7.458, "b": 12.921, "c": 7.995, "beta": 108.11}, "sites": [["Tl", "2a", 0, 0, 0], ["Tl", "4g", 0, 0.3315, 0], ["Ce", "4h", 0, 0.1664, 0.5], ["Bi", "2d", 0, 0.5, 0.5], ["Se", "4i", 0.2407, 0, 0.7167], ["Se", "8j", 0.2369, 0.3343, 0.7138]], "relaxed_in": "r²SCAN+rVV10", "starting_structure": "a calculated one from the Alexandria database"}, "ground_state": {"method": "r²SCAN+rVV10", "program": "dft", "energy_above_hull_meV_per_atom": 3, "magnetic_order": "antiferromagnetic", "kind_of_order_is_decided_in_this_method": false}, "notes_on_the_results": {"notes": ["In the calculated order, spins are opposed in all of the Ce–Ce pairs at 4.31 Å. The real crystal's pattern can be another.", "It isn't an altermagnet, since an inversion takes one spin's atoms to the other's, which makes the two spins' bands the same at every k-point. None of the orders that were searched is one.", "The remaining notes are on the crystal's structure and ground state.", "The magnetic order is undecided, since the lowest states are too close to rank with confidence.", "The gap depends on the order: in r²SCAN+rVV10 and on the same k-points, another state, with a net moment of 2.0 μB per formula unit, has a gap that is 0.08 eV narrower."]}}